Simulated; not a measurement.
{"formula": "InN", "space_group": "P6_3mc", "property": "electronic permittivity and Born charges", "method": {"name": "HSE06 perturbation theory, with the ions held, on the structure from r²SCAN", "program": "dft", "known_error": "In our tests of HSE06 on 19 crystals without moments, the electronic permittivity was typically 2% from the measured one, and at worst 35% too low."}, "notes": ["The indices and the reflectance, at normal incidence, hold well below the gap and above the vibrations, and the polarisability is by Clausius and Mossotti's relation. A single permittivity is a mean over directions, and the single index and the reflectance follow from the mean electronic permittivity. The principal indices are listed lowest first, and the birefringence is their spread.", "Tensors have x along a and y in the plane of a and b, and a Born tensor is that of the atom at its site's listed position, with a row for each direction of the field.", "The structure's stability wasn't tested in HSE06."], "caution": "Some of these results are doubtful; see the notes after them.", "values": {"electronic_permittivity": 7.31, "refractive_index": 2.7, "principal_refractive_indices": [2.691, 2.691, 2.729], "birefringence": 0.038, "reflectance_below_the_gap": 0.212, "electronic_polarisability_Å3_per_formula_unit": 5.05, "electronic_permittivity_tensor": [[7.24, 0, 0], [0, 7.24, 0], [0, 0, 7.45]], "born_charges_e": [{"site": "In", "mean": 2.93, "tensor": [[2.88, 0, 0], [0, 2.88, 0], [0, 0, 3.03]]}, {"site": "N", "mean": -2.93, "tensor": [[-2.88, 0, 0], [0, -2.88, 0], [0, 0, -3.03]]}]}, "measured": ["The measured electronic permittivity is 6.7, a mean over directions, by infrared spectroscopic ellipsometry, on a film (quoted by Wu et al., Physical Review B, 2002).", "Measured: electronic permittivity 8.4 (wurtzite, 300 K).", "Measured: electronic permittivity 8.4.", "Measured: refractive index 2.65 (at 620 nm, synchrotron normal-incidence reflectance).", "Measured: refractive index 2.56 (wurtzite, at 589 nm)."], "structure": {"cell": {"a": 3.548, "c": 5.722}, "sites": [["In", "2b", "1/3", "2/3", 0], ["N", "2b", "1/3", "2/3", 0.3794]], "relaxed_in": "r²SCAN", "starting_structure": "a measured one from the Crystallography Open Database"}, "ground_state": {"method": "r²SCAN", "program": "dft", "energy_above_hull_meV_per_atom": 0, "magnetic_order": "none"}, "notes_on_the_results": {"notes": ["Where the gap without exact exchange is narrow or closed, as it is here, HSE06's electronic permittivity can be far off.", "The remaining notes are on the crystal's structure and ground state.", "In r²SCAN, a gap as narrow as this crystal's is often half the real one, or less."]}, "run_times": {"this_property": ["HSE06 single point (4 atoms, 144 k-points): 10 s on 16 vCPUs (Intel Xeon).", "HSE06 DFPT permittivity and Born charges with their ground state (4 atoms, 144 k-points, 3,240-point k-mesh for the field's response in a reduced basis, 48-point k-mesh for the exact exchange in that response): 3.3 min on 16 vCPUs (Intel Xeon).", "Together these used 56 vCPU-minutes."]}}